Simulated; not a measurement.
{"formula": "Cs2Ga2TeS3", "space_group": "Cm", "property": "refractive index and optical absorption", "method": {"name": "r²SCAN+rVV10 by independent particles, moved to HSE06's gap, without excitons, local fields, phonons or spin–orbit coupling", "program": "dft", "known_error": "In our tests on 54 crystals with direct gaps over 1.2 eV, it missed the refractive index measured below the gap by 3% on average, while Abbe numbers were about a quarter too high, and absorption near the edge was often only half the measured."}, "notes": ["If p, d or f levels of Te form a band edge, spin–orbit coupling mixes them, which can brighten a weak or forbidden transition, though not one that parity forbids, and can shrink the spread between polarisations.", "The onsets share the error of HSE06's gap. In our tests on 150 semiconductors to which it gave 1 to 4 eV, HSE06 missed the measured gap by 0.3 eV on average, and was up to about 1 eV too narrow in ionic ones.", "Coordinates of k are in the reciprocal axes of the conventional cell.", "The remaining notes are on the crystal's structure and ground state.", "The gap in r²SCAN+rVV10 is typically 20 to 30% too narrow, by our tests.", "With spin–orbit coupling a gap in r²SCAN+rVV10 is usually too narrow, so it needn't be nearer the real one than the gap without."], "caution": "Some of these results are doubtful; see the notes after them.", "structure": {"cell": {"a": 8.707, "b": 11.965, "c": 6.106, "beta": 124.24}, "sites": [["Cs", "4b", 0, 0.1956, 0], ["Ga", "2a", 0.4966, 0, 0.7075], ["Ga", "2a", 0.5035, 0, 0.2259], ["Te", "2a", 0.208, 0, 0.7352], ["S", "2a", 0.7298, 0, 0.1444], ["S", "4b", 0.0115, 0.3543, 0.4779]], "relaxed_in": "r²SCAN+rVV10", "starting_structure": "a calculated one from the Open Quantum Materials Database"}, "values": {"refractive_index_at_long_wavelengths": 2.09, "electronic_permittivity": 4.35, "refractive_index_at_589_nm": 2.17, "refractive_index_at_589_nm_by_polarisation": {"along b": 2.06, "at 21° from a": 2.2, "at 13° from c": 2.25}, "birefringence_at_long_wavelengths": 0.158, "birefringence_at_589_nm": 0.185, "abbe_number": 17, "onset_of_direct_absorption_at_1_per_μm_eV": 3.65, "onset_above_band_gap_eV": 0.27, "onset_of_direct_absorption_at_10_per_μm_eV": 3.86, "direct_absorption_at_589_nm_per_μm": 0, "efficiency_of_an_ideal_solar_cell_0.5_μm_thick_by_direct_absorption_percent": 0.6}, "ground_state": {"method": "r²SCAN+rVV10", "program": "dft", "energy_above_hull_meV_per_atom": 37, "magnetic_order": "none"}, "notes_on_the_results": {"notes": ["Every transition is moved up by 0.59 eV, which makes the least direct gap 3.63 eV, as in HSE06. The band gap in HSE06 is 3.38 eV, and without phonons nothing is absorbed between the two.", "The transition across r²SCAN+rVV10's least direct gap, at a point near k = (0.34, 0.99, −0.29), is weak: its Kane energy 2|p|²/m is 0.24 eV, as a mean over polarisations. The first transition at that point whose mean Kane energy is 1 eV or more lies 0.75 eV higher.", "Some polarisation reaches 1 per μm at 3.63 eV, and at 3.78 eV all of them do, a spread of 0.14 eV. The first polarisation lies at 57° from a and the last along b, 90° apart.", "Up to 11 eV, the mean ε₂, smoothed by 0.1 eV, has a peak of 8.2 at 6.3 eV.", "Spin–orbit coupling, which is left out, narrows the least direct gap by 0.10 eV, and may move the onsets by as much.", "The remaining notes are on the crystal's structure and ground state.", "The crystal's relaxation began in space group P1 with 8 atoms in the primitive cell, and ended within 0.03 Å of the higher symmetry of space group Cm."]}, "run_times": {"this_property": ["HSE06 single point with band energies (8 atoms, 36 k-points, bands at 10 k-points): 25 s on 16 vCPUs (Intel Xeon).", "r²SCAN+rVV10 single point with independent-particle optics (8 atoms, 80 k-points, 85 bands, k·p interpolation between the k-points): 64 s on 4 vCPUs (Intel Xeon).", "r²SCAN+rVV10 single point with independent-particle optics (8 atoms, 80 k-points, 1 k-point for the optics, 20 empty bands): 46 s on 4 vCPUs (AMD EPYC).", "Together these used 14 vCPU-minutes."]}}